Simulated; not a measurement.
{"material": "amorphous Ta₀.₉Si₀.₁O₁.₇₈N₀.₄₅ on GaN", "family": "amorphous insulators on GaN and silicon carbide", "design": {"channel": "GaN", "host": "Ta", "guest": "Si", "share": 0.1, "nitrogen": 0.2}, "what": "one periodic stack of amorphous Ta₀.₉Si₀.₁O₁.₇₈N₀.₄₅ and GaN(0001), with two interfaces", "formula": "Ga120Ta30H18N136O66Si3", "method": "Quenched from the melt with the learned potential PET-MAD, and partly relaxed in r²SCAN with the channel's inner planes held. The barriers use this stack's line-up, HSE06 edges for the channel, and dielectric-dependent PBE0 edges for the vibrating glass. The channel is two mirrored halves, whose backs are capped with hydrogen and face each other across a gap.", "check_against_measurements": {"summary": "Barriers for holes were compared with 18 photoemission values from three groups, mostly of simple oxides on GaN. A change of insulator within one group's values was 0.63 eV off, against 1.03 eV for predicting no change, but among the metal oxides alone it was hardly better than predicting no change. Barriers for electrons failed the same check (1.6 eV off, no better than no change), and oxynitrides, the interface's own dipole and the other properties are unchecked.", "properties": {"barrier for holes": {"bar": "missed, with an error in a change of 0.63 eV, where 0.5 was allowed and predicting no change gives 1.03", "least_change_taken_as_resolved": "0.65 eV"}}, "failed": {"barrier for electrons": "an error in a change of 1.63 eV, against a bar of 0.50 and 1.60 for predicting no change"}}, "known_limit": "Against 12 measured cases on GaN and SiC, ten of this method's conduction edges were within about 0.8 eV, as often high as low. MgO's was about 3 eV too low, and that of an oxide of Al and Ti 1.5 eV too high. So a change in the barrier for electrons between insulators was no better than predicting none.", "caveats": ["By our own rule, a cell is partly crystallised if its cations' strongest Bragg peak is over half a perfect crystal's. Glassy ones have 0.15 to 0.4 of it, and some lie between.", "The hybrid's gaps of these glasses can miss those of real films by about 2 eV either way. Silica's is 9.9 eV against a measured 8.9 (Afanas'ev and Stesmans, 2000), and MgO's barriers on GaN are 2.3 eV for holes and 0.1 for electrons, against a measured 1.2 and 2.8 (Supardan and colleagues, 2019)."], "against_photoemission": "This very pair wasn't compared. In the check's Ta₂O₅ on GaN, the insulator's conduction edge over the channel's valence edge is 0.78 eV above one group's measured value, and the barrier for holes is 0.44 eV above one group's measured value. Nitrogen moves the valence edge, and this design may miss by another amount.", "quench_ps": 13.8, "partly_crystallised": false, "strongest_bragg_peak_of_the_cations": 0.382, "barriers_ev": {"electrons": 0.666, "holes": 0.423}, "r2scan_gap_at_one_k_point_ev": 2.074, "largest_force_left_ev_angstrom": 0.114, "structure_from_learned_potential": {"lattice_angstrom": [[9.567, 5.524, 0.0], [-9.567, 5.524, 0.0], [0.0, 0.0, 44.854]], "sites_fractional": [["Ga", 0.9988, 0.5044, 0.6247], ["Ga", 0.1687, 0.842, 0.6244], ["Ga", 0.9965, 0.0043, 0.6259], ["Ga", 0.1636, 0.3335, 0.6236], ["Ga", 0.3311, 0.6659, 0.6219], ["Ga", 0.3321, 0.1695, 0.6256], ["Ga", 0.4951, 0.4971, 0.6268], ["Ga", 0.6629, 0.8303, 0.6246], ["Ga", 0.4982, 0.9999, 0.6235], ["Ga", 0.6628, 0.3328, 0.6255], ["Ga", 0.832, 0.6668, 0.6282], ["Ga", 0.8279, 0.1668, 0.626], ["N", 0.1664, 0.6723, 0.6107], ["N", 0.336, 0.0062, 0.6097], ["N", 0.1635, 0.1664, 0.6109], ["N", 0.3329, 0.4994, 0.6098], ["N", 0.4992, 0.8327, 0.6097], ["N", 0.5003, 0.3364, 0.6109], ["N", 0.6649, 0.6645, 0.612], ["N", 0.8269, 0.9996, 0.6113], ["N", 0.6652, 0.1687, 0.6106], ["N", 0.8289, 0.5007, 0.6116], ["N", 0.9957, 0.8348, 0.6125], ["N", 0.9942, 0.3339, 0.6115], ["Ga", 0.1665, 0.6677, 0.5672], ["Ga", 0.334, 0.0014, 0.567], ["Ga", 0.1665, 0.1663, 0.5676], ["Ga", 0.3342, 0.4996, 0.567], ["Ga", 0.5007, 0.8336, 0.5668], ["Ga", 0.5003, 0.3339, 0.5678], ["Ga", 0.6665, 0.6657, 0.5683], ["Ga", 0.8324, 0.0, 0.5678], ["Ga", 0.6669, 0.1674, 0.5675], ["Ga", 0.832, 0.5002, 0.5681], ["Ga", 0.9986, 0.8332, 0.5683], ["Ga", 0.9987, 0.3332, 0.5677], ["N", 0.0, 0.5, 0.5534], ["N", 0.1667, 0.8333, 0.5534], ["N", 0.0, 0.0, 0.5534], ["N", 0.1667, 0.3333, 0.5534], ["N", 0.3333, 0.6667, 0.5534], ["N", 0.3333, 0.1667, 0.5534], ["N", 0.5, 0.5, 0.5534], ["N", 0.6667, 0.8333, 0.5534], ["N", 0.5, 0.0, 0.5534], ["N", 0.6667, 0.3333, 0.5534], ["N", 0.8333, 0.6667, 0.5534], ["N", 0.8333, 0.1667, 0.5534], ["Ga", 0.0, 0.5, 0.5097], ["Ga", 0.1667, 0.8333, 0.5097], ["Ga", 0.0, 0.0, 0.5097], ["Ga", 0.1667, 0.3333, 0.5097], ["Ga", 0.3333, 0.6667, 0.5097], ["Ga", 0.3333, 0.1667, 0.5097], ["Ga", 0.5, 0.5, 0.5097], ["Ga", 0.6667, 0.8333, 0.5097], ["Ga", 0.5, 0.0, 0.5097], ["Ga", 0.6667, 0.3333, 0.5097], ["Ga", 0.8333, 0.6667, 0.5097], ["Ga", 0.8333, 0.1667, 0.5097], ["N", 0.1667, 0.6667, 0.4955], ["N", 0.3333, 1.0, 0.4955], ["N", 0.1667, 0.1667, 0.4955], ["N", 0.3333, 0.5, 0.4955], ["N", 0.5, 0.8333, 0.4955], ["N", 0.5, 0.3333, 0.4955], ["N", 0.6667, 0.6667, 0.4955], ["N", 0.8333, 1.0, 0.4955], ["N", 0.6667, 0.1667, 0.4955], ["N", 0.8333, 0.5, 0.4955], ["N", 0.0, 0.8333, 0.4955], ["N", 1.0, 0.3333, 0.4955], ["Ga", 0.1667, 0.6667, 0.4518], ["Ga", 0.3333, 1.0, 0.4518], ["Ga", 0.1667, 0.1667, 0.4518], ["Ga", 0.3333, 0.5, 0.4518], ["Ga", 0.5, 0.8333, 0.4518], ["Ga", 0.5, 0.3333, 0.4518], ["Ga", 0.6667, 0.6667, 0.4518], ["Ga", 0.8333, 1.0, 0.4518], ["Ga", 0.6667, 0.1667, 0.4518], ["Ga", 0.8333, 0.5, 0.4518], ["Ga", 0.0, 0.8333, 0.4518], ["Ga", 1.0, 0.3333, 0.4518], ["N", 0.0, 0.5, 0.4376], ["N", 0.1667, 0.8333, 0.4376], ["N", 0.0, 0.0, 0.4376], ["N", 0.1667, 0.3333, 0.4376], ["N", 0.3333, 0.6667, 0.4376], ["N", 0.3333, 0.1667, 0.4376], ["N", 0.5, 0.5, 0.4376], ["N", 0.6667, 0.8333, 0.4376], ["N", 0.5, 0.0, 0.4376], ["N", 0.6667, 0.3333, 0.4376], ["N", 0.8333, 0.6667, 0.4376], ["N", 0.8333, 0.1667, 0.4376], ["Ga", 0.0, 0.5, 0.3939], ["Ga", 0.1667, 0.8333, 0.3939], ["Ga", 0.0, 0.0, 0.3939], ["Ga", 0.1667, 0.3333, 0.3939], ["Ga", 0.3333, 0.6667, 0.3939], ["Ga", 0.3333, 0.1667, 0.3939], ["Ga", 0.5, 0.5, 0.3939], ["Ga", 0.6667, 0.8333, 0.3939], ["Ga", 0.5, 0.0, 0.3939], ["Ga", 0.6667, 0.3333, 0.3939], ["Ga", 0.8333, 0.6667, 0.3939], ["Ga", 0.8333, 0.1667, 0.3939], ["N", 0.1667, 0.6667, 0.3797], ["N", 0.3333, 1.0, 0.3797], ["N", 0.1667, 0.1667, 0.3797], ["N", 0.3333, 0.5, 0.3797], ["N", 0.5, 0.8333, 0.3797], ["N", 0.5, 0.3333, 0.3797], ["N", 0.6667, 0.6667, 0.3797], ["N", 0.8333, 1.0, 0.3797], ["N", 0.6667, 0.1667, 0.3797], ["N", 0.8333, 0.5, 0.3797], ["N", 0.0, 0.8333, 0.3797], ["N", 1.0, 0.3333, 0.3797], ["H", 0.3333, 1.0, 0.3569], ["H", 0.1667, 0.1667, 0.3569], ["H", 0.3333, 0.5, 0.3569], ["H", 0.5, 0.8333, 0.3569], ["H", 0.6667, 0.6667, 0.3569], ["H", 0.6667, 0.1667, 0.3569], ["H", 0.8333, 0.5, 0.3569], ["H", 0.0, 0.8333, 0.3569], ["H", 1.0, 0.3333, 0.3569], ["Ga", 0.9884, 0.5061, 0.9976], ["Ga", 0.1681, 0.8314, 0.0], ["Ga", 0.9933, 0.9873, 0.0012], ["Ga", 0.1598, 0.3363, 0.9977], ["Ga", 0.3418, 0.6661, 0.9986], ["Ga", 0.3296, 0.1672, 0.0014], ["Ga", 0.4992, 0.4973, 0.0013], ["Ga", 0.6724, 0.8405, 0.0005], ["Ga", 0.4978, 0.9996, 0.0003], ["Ga", 0.6627, 0.3313, 0.0014], ["Ga", 0.8494, 0.661, 0.997], ["Ga", 0.8332, 0.1731, 0.9998], ["N", 0.1731, 0.6657, 0.0117], ["N", 0.3313, 0.9998, 0.0145], ["N", 0.1594, 0.1653, 0.012], ["N", 0.3307, 0.4981, 0.0137], ["N", 0.5004, 0.8327, 0.0144], ["N", 0.4955, 0.3302, 0.0152], ["N", 0.6743, 0.6682, 0.0109], ["N", 0.838, 0.0071, 0.015], ["N", 0.6626, 0.1638, 0.0141], ["N", 0.8226, 0.4912, 0.0171], ["N", 0.0047, 0.8291, 0.0157], ["N", 0.9991, 0.3426, 0.014], ["Ga", 0.1673, 0.6657, 0.0567], ["Ga", 0.3328, 0.9994, 0.0579], ["Ga", 0.1652, 0.1669, 0.0571], ["Ga", 0.3321, 0.4997, 0.0575], ["Ga", 0.4996, 0.8329, 0.0579], ["Ga", 0.5001, 0.333, 0.0584], ["Ga", 0.6693, 0.6671, 0.0565], ["Ga", 0.8343, 0.0017, 0.0581], ["Ga", 0.6666, 0.1666, 0.0578], ["Ga", 0.8327, 0.4993, 0.0588], ["Ga", 0.0004, 0.832, 0.0584], ["Ga", 0.0001, 0.3355, 0.0571], ["N", 0.0, 0.5, 0.0722], ["N", 0.1667, 0.8333, 0.0722], ["N", 0.0, 0.0, 0.0722], ["N", 0.1667, 0.3333, 0.0722], ["N", 0.3333, 0.6667, 0.0722], ["N", 0.3333, 0.1667, 0.0722], ["N", 0.5, 0.5, 0.0722], ["N", 0.6667, 0.8333, 0.0722], ["N", 0.5, 0.0, 0.0722], ["N", 0.6667, 0.3333, 0.0722], ["N", 0.8333, 0.6667, 0.0722], ["N", 0.8333, 0.1667, 0.0722], ["Ga", 0.0, 0.5, 0.1158], ["Ga", 0.1667, 0.8333, 0.1158], ["Ga", 0.0, 0.0, 0.1158], ["Ga", 0.1667, 0.3333, 0.1158], ["Ga", 0.3333, 0.6667, 0.1158], ["Ga", 0.3333, 0.1667, 0.1158], ["Ga", 0.5, 0.5, 0.1158], ["Ga", 0.6667, 0.8333, 0.1158], ["Ga", 0.5, 0.0, 0.1158], ["Ga", 0.6667, 0.3333, 0.1158], ["Ga", 0.8333, 0.6667, 0.1158], ["Ga", 0.8333, 0.1667, 0.1158], ["N", 0.1667, 0.6667, 0.1301], ["N", 0.3333, 1.0, 0.1301], ["N", 0.1667, 0.1667, 0.1301], ["N", 0.3333, 0.5, 0.1301], ["N", 0.5, 0.8333, 0.1301], ["N", 0.5, 0.3333, 0.1301], ["N", 0.6667, 0.6667, 0.1301], ["N", 0.8333, 1.0, 0.1301], ["N", 0.6667, 0.1667, 0.1301], ["N", 0.8333, 0.5, 0.1301], ["N", 0.0, 0.8333, 0.1301], ["N", 1.0, 0.3333, 0.1301], ["Ga", 0.1667, 0.6667, 0.1737], ["Ga", 0.3333, 1.0, 0.1737], ["Ga", 0.1667, 0.1667, 0.1737], ["Ga", 0.3333, 0.5, 0.1737], ["Ga", 0.5, 0.8333, 0.1737], ["Ga", 0.5, 0.3333, 0.1737], ["Ga", 0.6667, 0.6667, 0.1737], ["Ga", 0.8333, 1.0, 0.1737], ["Ga", 0.6667, 0.1667, 0.1737], ["Ga", 0.8333, 0.5, 0.1737], ["Ga", 0.0, 0.8333, 0.1737], ["Ga", 1.0, 0.3333, 0.1737], ["N", 0.0, 0.5, 0.188], ["N", 0.1667, 0.8333, 0.188], ["N", 0.0, 0.0, 0.188], ["N", 0.1667, 0.3333, 0.188], ["N", 0.3333, 0.6667, 0.188], ["N", 0.3333, 0.1667, 0.188], ["N", 0.5, 0.5, 0.188], ["N", 0.6667, 0.8333, 0.188], ["N", 0.5, 0.0, 0.188], ["N", 0.6667, 0.3333, 0.188], ["N", 0.8333, 0.6667, 0.188], ["N", 0.8333, 0.1667, 0.188], ["Ga", 0.0, 0.5, 0.2316], ["Ga", 0.1667, 0.8333, 0.2316], ["Ga", 0.0, 0.0, 0.2316], ["Ga", 0.1667, 0.3333, 0.2316], ["Ga", 0.3333, 0.6667, 0.2316], ["Ga", 0.3333, 0.1667, 0.2316], ["Ga", 0.5, 0.5, 0.2316], ["Ga", 0.6667, 0.8333, 0.2316], ["Ga", 0.5, 0.0, 0.2316], ["Ga", 0.6667, 0.3333, 0.2316], ["Ga", 0.8333, 0.6667, 0.2316], ["Ga", 0.8333, 0.1667, 0.2316], ["N", 0.1667, 0.6667, 0.2459], ["N", 0.3333, 1.0, 0.2459], ["N", 0.1667, 0.1667, 0.2459], ["N", 0.3333, 0.5, 0.2459], ["N", 0.5, 0.8333, 0.2459], ["N", 0.5, 0.3333, 0.2459], ["N", 0.6667, 0.6667, 0.2459], ["N", 0.8333, 1.0, 0.2459], ["N", 0.6667, 0.1667, 0.2459], ["N", 0.8333, 0.5, 0.2459], ["N", 0.0, 0.8333, 0.2459], ["N", 1.0, 0.3333, 0.2459], ["H", 0.3333, 1.0, 0.2686], ["H", 0.1667, 0.1667, 0.2686], ["H", 0.3333, 0.5, 0.2686], ["H", 0.5, 0.8333, 0.2686], ["H", 0.6667, 0.6667, 0.2686], ["H", 0.6667, 0.1667, 0.2686], ["H", 0.8333, 0.5, 0.2686], ["H", 0.0, 0.8333, 0.2686], ["H", 1.0, 0.3333, 0.2686], ["O", 0.8885, 0.4036, 0.7094], ["O", 0.8958, 0.7269, 0.8532], ["Ta", 0.4941, 0.8225, 0.6876], ["O", 0.148, 0.0119, 0.847], ["Ta", 0.7442, 0.9448, 0.8668], ["O", 0.4247, 0.014, 0.8441], ["N", 0.3574, 0.556, 0.8928], ["Ta", 0.07, 0.7539, 0.7785], ["O", 0.9768, 0.0512, 0.6642], ["O", 0.6662, 0.9759, 0.7102], ["O", 0.6251, 0.9525, 0.828], ["O", 0.6995, 0.7207, 0.7327], ["O", 0.6188, 0.7577, 0.861], ["O", 0.9986, 0.5592, 0.663], ["Ta", 0.7729, 0.5793, 0.8308], ["O", 0.9679, 0.5992, 0.8043], ["O", 0.2177, 0.2101, 0.7678], ["N", 0.2613, 0.4785, 0.7727], ["O", 0.9732, 0.7507, 0.9143], ["Si", 0.998, 0.37, 0.7273], ["Ta", 0.3093, 0.6375, 0.7512], ["O", 0.7988, 0.1525, 0.8606], ["N", 0.4697, 0.9872, 0.9575], ["N", 0.9398, 0.6009, 0.9667], ["Ta", 0.0508, 0.066, 0.7513], ["O", 0.5982, 0.5319, 0.8436], ["Ta", 0.4739, 0.5607, 0.9279], ["O", 0.9568, 0.0993, 0.9333], ["O", 0.5224, 0.4924, 0.773], ["Ta", 0.9255, 0.5917, 0.6974], ["O", 0.1515, 0.7771, 0.8688], ["O", 0.6743, 0.9611, 0.9055], ["O", 0.3349, 0.4258, 0.8289], ["N", 0.3563, 0.7005, 0.8427], ["Ta", 0.4512, 0.3111, 0.6989], ["O", 0.1778, 0.8439, 0.9555], ["Ta", 0.4402, 0.587, 0.8545], ["O", 0.1003, 0.7496, 0.705], ["O", 0.4471, 0.4571, 0.9618], ["Ta", 0.5221, 0.8742, 0.9363], ["N", 0.6424, 0.4755, 0.715], ["O", 0.9017, 0.6362, 0.7433], ["N", 0.229, 0.8629, 0.8039], ["Ta", 0.4293, 0.8636, 0.8162], ["O", 0.1299, 0.3466, 0.957], ["Si", 0.9798, 0.2539, 0.9409], ["O", 0.1797, 0.0324, 0.7206], ["O", 0.8051, 0.4202, 0.8396], ["Ta", 0.2522, 0.9401, 0.701], ["O", 0.6527, 0.7094, 0.924], ["Ta", 0.2272, 0.6698, 0.8834], ["O", 0.1711, 0.3846, 0.6624], ["Ta", 0.33, 0.0227, 0.9351], ["O", 0.4377, 0.1192, 0.6971], ["O", 0.4079, 0.2209, 0.8032], ["O", 0.6458, 0.304, 0.6676], ["Ta", 0.5551, 0.9641, 0.7528], ["O", 0.3201, 0.1465, 0.9596], ["O", 0.9682, 0.3952, 0.7619], ["Ta", 0.3046, 0.4885, 0.6908], ["O", 0.7987, 0.161, 0.6681], ["O", 0.4865, 0.1543, 0.9094], ["Ta", 0.3429, 0.3793, 0.7883], ["O", 0.1213, 0.6287, 0.92], ["O", 0.8488, 0.2328, 0.9607], ["O", 0.909, 0.9463, 0.7216], ["N", 0.9897, 0.2142, 0.7212], ["N", 0.4853, 0.5015, 0.6703], ["Ta", 0.8189, 0.0944, 0.8078], ["Ta", 0.6166, 0.3351, 0.9201], ["O", 0.8862, 0.9181, 0.8889], ["O", 0.7752, 0.385, 0.8968], ["O", 0.1575, 0.4957, 0.7172], ["O", 0.3892, 0.8747, 0.719], ["O", 0.6451, 0.3416, 0.9599], ["O", 0.967, 0.3114, 0.9078], ["O", 0.9585, 0.1091, 0.7808], ["Ta", 0.8764, 0.0617, 0.6965], ["O", 0.3111, 0.3476, 0.7135], ["Si", 0.0446, 0.6978, 0.9395], ["O", 0.2016, 0.9267, 0.6616], ["Ta", 0.6323, 0.1512, 0.6906], ["N", 0.4369, 0.6584, 0.7166], ["O", 0.7824, 0.6735, 0.7946], ["Ta", 0.559, 0.2231, 0.7691], ["N", 0.6872, 0.9088, 0.961], ["O", 0.7162, 0.4149, 0.7794], ["O", 0.3491, 0.6725, 0.6634], ["O", 0.4502, 0.2529, 0.7421], ["Ta", 0.8834, 0.3944, 0.7982], ["Ta", 0.8956, 0.3435, 0.8727], ["O", 0.959, 0.3007, 0.8193], ["O", 0.1671, 0.693, 0.7557], ["Ta", 0.0449, 0.8704, 0.8793], ["Ta", 0.8228, 0.9061, 0.9353], ["O", 0.7242, 0.2101, 0.7967], ["O", 0.535, 0.4383, 0.9079], ["N", 0.513, 0.9804, 0.6648], ["N", 0.6334, 0.1663, 0.7349], ["O", 0.4129, 0.6844, 0.9538], ["O", 0.712, 0.9886, 0.7727], ["N", 0.4393, 0.7811, 0.7779], ["O", 0.8721, 0.9927, 0.8334], ["N", 0.8195, 0.6608, 0.6716], ["Ta", 0.7101, 0.5835, 0.7557], ["Ta", 0.6561, 0.6365, 0.6932], ["O", 0.6479, 0.8039, 0.6678], ["O", 0.1973, 0.9943, 0.9049], ["O", 0.3457, 0.2296, 0.6636], ["O", 0.0401, 0.9079, 0.7707], ["O", 0.0742, 0.497, 0.8649], ["Ta", 0.3004, 0.0423, 0.8231], ["O", 0.9236, 0.8788, 0.9646], ["O", 0.3822, 0.8301, 0.9044], ["N", 0.4722, 0.0286, 0.7818]]}, "structure_after_r2scan": {"lattice_angstrom": [[9.567, 5.524, 0.0], [-9.567, 5.524, 0.0], [0.0, 0.0, 44.854]], "sites_fractional": [["Ga", 0.001, 0.5048, 0.6249], ["Ga", 0.1704, 0.843, 0.6245], ["Ga", 0.9984, 0.0044, 0.6263], ["Ga", 0.1645, 0.334, 0.624], ["Ga", 0.3328, 0.6661, 0.6222], ["Ga", 0.3334, 0.1705, 0.6263], ["Ga", 0.4965, 0.4973, 0.6272], ["Ga", 0.6655, 0.8309, 0.6253], ["Ga", 0.4992, 0.9995, 0.6246], ["Ga", 0.6644, 0.3324, 0.6259], ["Ga", 0.8341, 0.6668, 0.6285], ["Ga", 0.8293, 0.1667, 0.6264], ["N", 0.1684, 0.6731, 0.611], ["N", 0.338, 0.0073, 0.6102], ["N", 0.1651, 0.1672, 0.6112], ["N", 0.3341, 0.4996, 0.6101], ["N", 0.5014, 0.833, 0.6102], ["N", 0.502, 0.3366, 0.6113], ["N", 0.6666, 0.6649, 0.6125], ["N", 0.8289, 0.0002, 0.6116], ["N", 0.6661, 0.168, 0.6111], ["N", 0.8309, 0.5006, 0.612], ["N", 0.9974, 0.8352, 0.6126], ["N", 0.9954, 0.334, 0.6118], ["Ga", 0.1668, 0.6679, 0.5673], ["Ga", 0.3346, 0.0018, 0.5673], ["Ga", 0.1667, 0.1664, 0.5678], ["Ga", 0.3343, 0.4996, 0.5671], ["Ga", 0.501, 0.8339, 0.5671], ["Ga", 0.5004, 0.334, 0.568], ["Ga", 0.6666, 0.6658, 0.5685], ["Ga", 0.8326, 0.0001, 0.5679], ["Ga", 0.6668, 0.1672, 0.5678], ["Ga", 0.8322, 0.5002, 0.5682], ["Ga", 0.9988, 0.8332, 0.5684], ["Ga", 0.9988, 0.3331, 0.5678], ["N", 0.0, 0.5, 0.5534], ["N", 0.1667, 0.8333, 0.5534], ["N", 0.0, 0.0, 0.5534], ["N", 0.1667, 0.3333, 0.5534], ["N", 0.3333, 0.6667, 0.5534], ["N", 0.3333, 0.1667, 0.5534], ["N", 0.5, 0.5, 0.5534], ["N", 0.6667, 0.8333, 0.5534], ["N", 0.5, 0.0, 0.5534], ["N", 0.6667, 0.3333, 0.5534], ["N", 0.8333, 0.6667, 0.5534], ["N", 0.8333, 0.1667, 0.5534], ["Ga", 0.0, 0.5, 0.5097], ["Ga", 0.1667, 0.8333, 0.5097], ["Ga", 0.0, 0.0, 0.5097], ["Ga", 0.1667, 0.3333, 0.5097], ["Ga", 0.3333, 0.6667, 0.5097], ["Ga", 0.3333, 0.1667, 0.5097], ["Ga", 0.5, 0.5, 0.5097], ["Ga", 0.6667, 0.8333, 0.5097], ["Ga", 0.5, 0.0, 0.5097], ["Ga", 0.6667, 0.3333, 0.5097], ["Ga", 0.8333, 0.6667, 0.5097], ["Ga", 0.8333, 0.1667, 0.5097], ["N", 0.1667, 0.6667, 0.4955], ["N", 0.3333, 1.0, 0.4955], ["N", 0.1667, 0.1667, 0.4955], ["N", 0.3333, 0.5, 0.4955], ["N", 0.5, 0.8333, 0.4955], ["N", 0.5, 0.3333, 0.4955], ["N", 0.6667, 0.6667, 0.4955], ["N", 0.8333, 1.0, 0.4955], ["N", 0.6667, 0.1667, 0.4955], ["N", 0.8333, 0.5, 0.4955], ["N", 0.0, 0.8333, 0.4955], ["N", 1.0, 0.3333, 0.4955], ["Ga", 0.1667, 0.6667, 0.4518], ["Ga", 0.3333, 1.0, 0.4518], ["Ga", 0.1667, 0.1667, 0.4518], ["Ga", 0.3333, 0.5, 0.4518], ["Ga", 0.5, 0.8333, 0.4518], ["Ga", 0.5, 0.3333, 0.4518], ["Ga", 0.6667, 0.6667, 0.4518], ["Ga", 0.8333, 1.0, 0.4518], ["Ga", 0.6667, 0.1667, 0.4518], ["Ga", 0.8333, 0.5, 0.4518], ["Ga", 0.0, 0.8333, 0.4518], ["Ga", 1.0, 0.3333, 0.4518], ["N", 0.0, 0.5, 0.4376], ["N", 0.1667, 0.8333, 0.4376], ["N", 0.0, 0.0, 0.4376], ["N", 0.1667, 0.3333, 0.4376], ["N", 0.3333, 0.6667, 0.4376], ["N", 0.3333, 0.1667, 0.4376], ["N", 0.5, 0.5, 0.4376], ["N", 0.6667, 0.8333, 0.4376], ["N", 0.5, 0.0, 0.4376], ["N", 0.6667, 0.3333, 0.4376], ["N", 0.8333, 0.6667, 0.4376], ["N", 0.8333, 0.1667, 0.4376], ["Ga", 0.0, 0.5, 0.3939], ["Ga", 0.1667, 0.8333, 0.3939], ["Ga", 0.0, 0.0, 0.3939], ["Ga", 0.1667, 0.3333, 0.3939], ["Ga", 0.3333, 0.6667, 0.3939], ["Ga", 0.3333, 0.1667, 0.3939], ["Ga", 0.5, 0.5, 0.3939], ["Ga", 0.6667, 0.8333, 0.3939], ["Ga", 0.5, 0.0, 0.3939], ["Ga", 0.6667, 0.3333, 0.3939], ["Ga", 0.8333, 0.6667, 0.3939], ["Ga", 0.8333, 0.1667, 0.3939], ["N", 0.1667, 0.6667, 0.3797], ["N", 0.3333, 1.0, 0.3797], ["N", 0.1667, 0.1667, 0.3797], ["N", 0.3333, 0.5, 0.3797], ["N", 0.5, 0.8333, 0.3797], ["N", 0.5, 0.3333, 0.3797], ["N", 0.6667, 0.6667, 0.3797], ["N", 0.8333, 1.0, 0.3797], ["N", 0.6667, 0.1667, 0.3797], ["N", 0.8333, 0.5, 0.3797], ["N", 0.0, 0.8333, 0.3797], ["N", 1.0, 0.3333, 0.3797], ["H", 0.3333, 1.0, 0.3569], ["H", 0.1667, 0.1667, 0.3569], ["H", 0.3333, 0.5, 0.3569], ["H", 0.5, 0.8333, 0.3569], ["H", 0.6667, 0.6667, 0.3569], ["H", 0.6667, 0.1667, 0.3569], ["H", 0.8333, 0.5, 0.3569], ["H", 0.0, 0.8333, 0.3569], ["H", 1.0, 0.3333, 0.3569], ["Ga", 0.9895, 0.5055, 0.998], ["Ga", 0.1694, 0.8301, 0.0001], ["Ga", 0.9932, 0.985, 0.0015], ["Ga", 0.1607, 0.3348, 0.9975], ["Ga", 0.3432, 0.6649, 0.9988], ["Ga", 0.3303, 0.1654, 0.0012], ["Ga", 0.4996, 0.4956, 0.0016], ["Ga", 0.673, 0.8394, 0.0006], ["Ga", 0.4988, 0.9983, 0.0004], ["Ga", 0.6645, 0.3313, 0.0012], ["Ga", 0.8517, 0.6623, 0.9968], ["Ga", 0.8347, 0.1722, 0.9995], ["N", 0.1745, 0.6651, 0.0122], ["N", 0.3323, 0.9988, 0.0146], ["N", 0.1602, 0.1639, 0.012], ["N", 0.3313, 0.4965, 0.0138], ["N", 0.5014, 0.8319, 0.0146], ["N", 0.4965, 0.3284, 0.0151], ["N", 0.6742, 0.6667, 0.0111], ["N", 0.839, 0.0064, 0.0151], ["N", 0.6645, 0.1637, 0.0139], ["N", 0.8233, 0.4913, 0.0172], ["N", 0.0068, 0.8284, 0.0162], ["N", 0.0002, 0.3419, 0.0139], ["Ga", 0.1676, 0.6658, 0.0568], ["Ga", 0.3328, 0.9993, 0.0579], ["Ga", 0.1652, 0.1668, 0.057], ["Ga", 0.332, 0.4996, 0.0576], ["Ga", 0.4997, 0.8329, 0.0579], ["Ga", 0.5002, 0.3327, 0.0583], ["Ga", 0.6694, 0.6669, 0.0564], ["Ga", 0.8343, 0.0018, 0.0581], ["Ga", 0.6668, 0.1667, 0.0576], ["Ga", 0.8324, 0.4993, 0.0588], ["Ga", 0.0006, 0.8318, 0.0586], ["Ga", 0.0001, 0.3354, 0.057], ["N", 0.0, 0.5, 0.0722], ["N", 0.1667, 0.8333, 0.0722], ["N", 0.0, 0.0, 0.0722], ["N", 0.1667, 0.3333, 0.0722], ["N", 0.3333, 0.6667, 0.0722], ["N", 0.3333, 0.1667, 0.0722], ["N", 0.5, 0.5, 0.0722], ["N", 0.6667, 0.8333, 0.0722], ["N", 0.5, 0.0, 0.0722], ["N", 0.6667, 0.3333, 0.0722], ["N", 0.8333, 0.6667, 0.0722], ["N", 0.8333, 0.1667, 0.0722], ["Ga", 0.0, 0.5, 0.1158], ["Ga", 0.1667, 0.8333, 0.1158], ["Ga", 0.0, 0.0, 0.1158], ["Ga", 0.1667, 0.3333, 0.1158], ["Ga", 0.3333, 0.6667, 0.1158], ["Ga", 0.3333, 0.1667, 0.1158], ["Ga", 0.5, 0.5, 0.1158], ["Ga", 0.6667, 0.8333, 0.1158], ["Ga", 0.5, 0.0, 0.1158], ["Ga", 0.6667, 0.3333, 0.1158], ["Ga", 0.8333, 0.6667, 0.1158], ["Ga", 0.8333, 0.1667, 0.1158], ["N", 0.1667, 0.6667, 0.1301], ["N", 0.3333, 1.0, 0.1301], ["N", 0.1667, 0.1667, 0.1301], ["N", 0.3333, 0.5, 0.1301], ["N", 0.5, 0.8333, 0.1301], ["N", 0.5, 0.3333, 0.1301], ["N", 0.6667, 0.6667, 0.1301], ["N", 0.8333, 1.0, 0.1301], ["N", 0.6667, 0.1667, 0.1301], ["N", 0.8333, 0.5, 0.1301], ["N", 0.0, 0.8333, 0.1301], ["N", 1.0, 0.3333, 0.1301], ["Ga", 0.1667, 0.6667, 0.1737], ["Ga", 0.3333, 1.0, 0.1737], ["Ga", 0.1667, 0.1667, 0.1737], ["Ga", 0.3333, 0.5, 0.1737], ["Ga", 0.5, 0.8333, 0.1737], ["Ga", 0.5, 0.3333, 0.1737], ["Ga", 0.6667, 0.6667, 0.1737], ["Ga", 0.8333, 1.0, 0.1737], ["Ga", 0.6667, 0.1667, 0.1737], ["Ga", 0.8333, 0.5, 0.1737], ["Ga", 0.0, 0.8333, 0.1737], ["Ga", 1.0, 0.3333, 0.1737], ["N", 0.0, 0.5, 0.188], ["N", 0.1667, 0.8333, 0.188], ["N", 0.0, 0.0, 0.188], ["N", 0.1667, 0.3333, 0.188], ["N", 0.3333, 0.6667, 0.188], ["N", 0.3333, 0.1667, 0.188], ["N", 0.5, 0.5, 0.188], ["N", 0.6667, 0.8333, 0.188], ["N", 0.5, 0.0, 0.188], ["N", 0.6667, 0.3333, 0.188], ["N", 0.8333, 0.6667, 0.188], ["N", 0.8333, 0.1667, 0.188], ["Ga", 0.0, 0.5, 0.2316], ["Ga", 0.1667, 0.8333, 0.2316], ["Ga", 0.0, 0.0, 0.2316], ["Ga", 0.1667, 0.3333, 0.2316], ["Ga", 0.3333, 0.6667, 0.2316], ["Ga", 0.3333, 0.1667, 0.2316], ["Ga", 0.5, 0.5, 0.2316], ["Ga", 0.6667, 0.8333, 0.2316], ["Ga", 0.5, 0.0, 0.2316], ["Ga", 0.6667, 0.3333, 0.2316], ["Ga", 0.8333, 0.6667, 0.2316], ["Ga", 0.8333, 0.1667, 0.2316], ["N", 0.1667, 0.6667, 0.2459], ["N", 0.3333, 1.0, 0.2459], ["N", 0.1667, 0.1667, 0.2459], ["N", 0.3333, 0.5, 0.2459], ["N", 0.5, 0.8333, 0.2459], ["N", 0.5, 0.3333, 0.2459], ["N", 0.6667, 0.6667, 0.2459], ["N", 0.8333, 1.0, 0.2459], ["N", 0.6667, 0.1667, 0.2459], ["N", 0.8333, 0.5, 0.2459], ["N", 0.0, 0.8333, 0.2459], ["N", 1.0, 0.3333, 0.2459], ["H", 0.3333, 1.0, 0.2686], ["H", 0.1667, 0.1667, 0.2686], ["H", 0.3333, 0.5, 0.2686], ["H", 0.5, 0.8333, 0.2686], ["H", 0.6667, 0.6667, 0.2686], ["H", 0.6667, 0.1667, 0.2686], ["H", 0.8333, 0.5, 0.2686], ["H", 0.0, 0.8333, 0.2686], ["H", 1.0, 0.3333, 0.2686], ["O", 0.8901, 0.4006, 0.7103], ["O", 0.8939, 0.7129, 0.854], ["Ta", 0.4972, 0.8206, 0.6883], ["O", 0.1504, 0.0019, 0.8468], ["Ta", 0.746, 0.9351, 0.8672], ["O", 0.4213, 0.0091, 0.8438], ["N", 0.3603, 0.551, 0.8934], ["Ta", 0.0648, 0.7485, 0.7791], ["O", 0.9773, 0.0422, 0.6652], ["O", 0.6666, 0.9744, 0.7115], ["O", 0.6211, 0.9407, 0.8285], ["O", 0.7001, 0.719, 0.7326], ["O", 0.6179, 0.7475, 0.8623], ["O", 0.0065, 0.5554, 0.6638], ["Ta", 0.7764, 0.5703, 0.8293], ["O", 0.9741, 0.5916, 0.8054], ["O", 0.2173, 0.2147, 0.7679], ["N", 0.2686, 0.4827, 0.7752], ["O", 0.9752, 0.7457, 0.9145], ["Si", 0.9989, 0.3643, 0.7277], ["Ta", 0.3076, 0.6346, 0.7522], ["O", 0.7928, 0.1377, 0.8608], ["N", 0.4704, 0.981, 0.9581], ["N", 0.943, 0.5999, 0.9674], ["Ta", 0.0525, 0.0663, 0.7519], ["O", 0.6026, 0.529, 0.8416], ["Ta", 0.4776, 0.5518, 0.9281], ["O", 0.9618, 0.0906, 0.9355], ["O", 0.5332, 0.5009, 0.7753], ["Ta", 0.9332, 0.5912, 0.6975], ["O", 0.1522, 0.7679, 0.8698], ["O", 0.6769, 0.9515, 0.9061], ["O", 0.3342, 0.4153, 0.8297], ["N", 0.3568, 0.6937, 0.844], ["Ta", 0.4524, 0.3097, 0.6999], ["O", 0.1796, 0.8399, 0.9559], ["Ta", 0.4405, 0.579, 0.8547], ["O", 0.1062, 0.7489, 0.7058], ["O", 0.4451, 0.4497, 0.9624], ["Ta", 0.5224, 0.8688, 0.9364], ["N", 0.6453, 0.4745, 0.7161], ["O", 0.9051, 0.6335, 0.7433], ["N", 0.2275, 0.8505, 0.8044], ["Ta", 0.4241, 0.8548, 0.8175], ["O", 0.1318, 0.3429, 0.9569], ["Si", 0.9832, 0.2465, 0.9403], ["O", 0.184, 0.0309, 0.7212], ["O", 0.8077, 0.4133, 0.8406], ["Ta", 0.2576, 0.9407, 0.7011], ["O", 0.6564, 0.7004, 0.926], ["Ta", 0.2287, 0.6609, 0.8844], ["O", 0.1726, 0.3805, 0.6632], ["Ta", 0.3317, 0.017, 0.9347], ["O", 0.443, 0.1217, 0.6989], ["O", 0.4086, 0.2212, 0.8034], ["O", 0.6501, 0.3046, 0.6681], ["Ta", 0.5534, 0.9626, 0.7537], ["O", 0.3194, 0.1381, 0.9596], ["O", 0.9713, 0.3855, 0.7627], ["Ta", 0.3062, 0.489, 0.6909], ["O", 0.7999, 0.1562, 0.6687], ["O", 0.4912, 0.1495, 0.9101], ["Ta", 0.35, 0.3783, 0.7889], ["O", 0.124, 0.622, 0.9211], ["O", 0.8528, 0.2282, 0.9601], ["O", 0.9099, 0.9434, 0.723], ["N", 0.9887, 0.2081, 0.7216], ["N", 0.4881, 0.5009, 0.6709], ["Ta", 0.8145, 0.0842, 0.8086], ["Ta", 0.6242, 0.3304, 0.9196], ["O", 0.8881, 0.9114, 0.8895], ["O", 0.784, 0.3734, 0.8974], ["O", 0.1592, 0.4905, 0.7185], ["O", 0.3924, 0.8761, 0.72], ["O", 0.648, 0.3384, 0.9597], ["O", 0.9716, 0.2955, 0.9064], ["O", 0.9584, 0.1057, 0.782], ["Ta", 0.8757, 0.0544, 0.6969], ["O", 0.3157, 0.3512, 0.7143], ["Si", 0.0471, 0.6934, 0.9397], ["O", 0.2034, 0.924, 0.662], ["Ta", 0.6364, 0.1527, 0.6912], ["N", 0.4366, 0.6597, 0.7174], ["O", 0.8069, 0.6826, 0.7937], ["Ta", 0.5638, 0.2252, 0.7697], ["N", 0.6886, 0.9046, 0.9612], ["O", 0.7191, 0.4168, 0.7828], ["O", 0.3538, 0.6707, 0.6637], ["O", 0.4519, 0.2564, 0.7434], ["Ta", 0.888, 0.3882, 0.799], ["Ta", 0.9, 0.3327, 0.8716], ["O", 0.9583, 0.2961, 0.8228], ["O", 0.1639, 0.6861, 0.757], ["Ta", 0.0462, 0.8611, 0.8787], ["Ta", 0.824, 0.8986, 0.9357], ["O", 0.7275, 0.2052, 0.7974], ["O", 0.5409, 0.4339, 0.908], ["N", 0.5119, 0.9804, 0.6662], ["N", 0.6379, 0.1677, 0.736], ["O", 0.4184, 0.6813, 0.9546], ["O", 0.7086, 0.9809, 0.7738], ["N", 0.438, 0.7828, 0.7785], ["O", 0.8705, 0.9818, 0.8335], ["N", 0.8254, 0.6581, 0.672], ["Ta", 0.7151, 0.5878, 0.7562], ["Ta", 0.6603, 0.6316, 0.6931], ["O", 0.6543, 0.8065, 0.6688], ["O", 0.1976, 0.9861, 0.9048], ["O", 0.3461, 0.2255, 0.6648], ["O", 0.0518, 0.9147, 0.7724], ["O", 0.0789, 0.4917, 0.8662], ["Ta", 0.3003, 0.0365, 0.8214], ["O", 0.9168, 0.8665, 0.9662], ["O", 0.3804, 0.8282, 0.9054], ["N", 0.473, 0.0321, 0.7825]]}, "definitions": "The barrier for holes is the channel's valence edge less the insulator's, and that for electrons is the insulator's conduction edge less the channel's. By our own rule, the glass's valence edge passes over one filled level for every 20 anions, which in oxides usually puts it 0.2 to 0.7 eV under the highest, and with nitrogen can put it further. Its conduction edge passes over up to as many empty levels that are spread over fewer than ten atoms.", "run_times": ["r²SCAN and HSE06 on the channel's crystal (4 atoms): 11 s on 16 vCPUs (Intel Xeon).", "melt, quench and vibrations of the glass with PET-MAD, 6 runs (100 atoms): 990 to 1,736 s each on 4 vCPUs (AMD EPYC, Intel Xeon).", "r²SCAN relaxation of the glass in the DFT code, 6 runs (100 atoms): 246 to 789 s each on 16 vCPUs (Intel Xeon).", "levels of the glass in the DFT code, once with HSE06 and twice with dielectric-dependent PBE0, 6 runs (100 atoms): 361 to 984 s each on 16 vCPUs (Intel Xeon).", "melt and quench of the insulator on the channel with PET-MAD, 10 runs (283 atoms): 893 to 1,478 s each on 16 vCPUs (AMD EPYC, Intel Xeon).", "r²SCAN relaxation of the stack in the DFT code, 10 runs (373 atoms): 427 to 1,465 s each on 16 vCPUs (Intel Xeon)."]}